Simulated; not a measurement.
{"formula": "TiRhSi", "space_group": "P-62m", "property": "Bader charges", "method": {"name": "r²SCAN, with Bader's analysis of the density", "program": "our DFT code", "known_error": "In our tests on over 100 crystals, our DFT code's and VASP's mean charges of an element differed by 0.01 e in the median, and by about 0.3 e at most, in perchlorates, where our DFT code's match a calculation with all the electrons."}, "notes": ["Sites are numbered by element in the order of the structure's list, and are given only where an element's atoms differ by 0.05 e or more.", "A Bader charge is not an oxidation state: in a salt it's usually smaller, and in an alloy it also counts how the atoms share the space.", "Our own script averages the atoms' charges, and gives any maximum of the density on a bond between two like atoms of a non-metal or metalloid to those atoms.", "Electrons between the atoms, as in an electride, count as an atom's unless the density has a maximum there."], "caution": "The crystal's structure or ground state is in some doubt; see the notes after the results.", "values": {"mean_charges_e": {"Ti": 1.47, "Rh": -1.22, "Si": -0.25}, "charges_of_unlike_sites_e": {"Si1": 0.11, "Si2": -0.43}, "mean_basin_volumes_Å3": {"Ti": 10.0, "Rh": 18.5, "Si": 14.4}}, "structure": {"cell": {"a": 6.277, "c": 3.773}, "sites": [["Ti", "3f", 0.4284, 0, 0], ["Rh", "3g", 0.748, 0, 0.5], ["Si", "1a", 0, 0, 0], ["Si", "2d", "1/3", "2/3", 0.5]], "relaxed_in": "r²SCAN", "starting_structure": "a calculated one from the Alexandria database"}, "ground_state": {"method": "r²SCAN", "program": "our DFT code", "energy_above_hull_meV_per_atom": 22, "magnetic_order": "none"}, "notes_on_the_results": {"notes": ["The remaining notes are on the crystal's structure and ground state.", "The crystal lies 22 meV per atom above another structure of this formula, one from the Materials Project in space group Pnma."]}, "run_times": {"this_property": ["Our DFT code, r²SCAN single point with Bader charges (9 atoms, 832 k-points): 33 s on 4 vCPUs (Intel Xeon)."]}}